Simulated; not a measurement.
{"formula": "LaP5O14", "space_group": "Pmna", "property": "orbital make-up of the electronic states", "method": {"name": "r²SCAN, with Löwdin's projections of the states", "program": "our DFT code", "known_error": "In our tests on 61 crystals, our DFT code and VASP agreed within 0.05 eV on a centre and 1 point on a share nine times in ten, but another choice of orbitals often changes a share by 10 to 60% of itself, and typically moves a centre by 0.1 eV, or by 0.3 for an early metal's d and 0.7 for a metal's p."}, "notes": ["Our DFT code projects the states on free atoms' orbitals, made orthogonal by Löwdin's method, and our own script averages over energy, so counts and shares are approximate.", "A shell's centre is the mean energy of the middle 80% of its filled states, over all its element's atoms, and its marks are the means around their 10% and 90% points. Its count includes its share of the bonds, so a formally empty shell has one too.", "Energies are from the valence-band top, and states are counted down to −12 eV. A shell may have gaps between its marks, so its centre is a mean and needn't be a level. Weight in a distant band can pull a mark far out, and the centre too.", "The shares of the highest filled and the lowest empty state are means over any states that are degenerate with them. Those within 0.3 eV can differ, since a flatter band nearby can outweigh that state.", "The rest of the states lies in shells that aren't named, such as most elements' outer s, or in no orbital, as between the atoms. Most metals' empty p shells aren't projected on, so their neighbours' counts and shares take in part of that weight.", "The d shell of La is wide enough to take in part of the neighbours' states, so its weight in the filled states can be too high.", "The f shell of La is empty in the free atom, so its count is mixed in from other states, and its weight in the filled states depends much on the projection.", "r²SCAN puts the empty f levels of La too low, so their share of the lowest empty states can be too high.", "The remaining notes are on the crystal's structure and ground state.", "The gap in r²SCAN is typically 20 to 30% too narrow, by our tests."], "caution": "Some of these results are doubtful; see the notes after them.", "values": {"filled_shells": {"La 5d": {"electrons_per_atom": 1.0, "centre_eV": -3.54, "lower_mark_eV": -5.6, "upper_mark_eV": -1.2}, "La 4f": {"electrons_per_atom": 0.2, "centre_eV": -2.29, "lower_mark_eV": -5.1, "upper_mark_eV": -0.5}, "P 3p": {"electrons_per_atom": 1.1, "centre_eV": -5.88, "lower_mark_eV": -10.2, "upper_mark_eV": -1.8}, "O 2p": {"electrons_per_atom": 4.9, "centre_eV": -2.93, "lower_mark_eV": -7.4, "upper_mark_eV": -0.5}}, "shares_within_0.3_eV_of_the_valence_band_top_percent": {"O 2p": 97, "P 3p": 1, "the rest": 2}, "shares_within_0.3_eV_of_the_conduction_band_bottom_percent": {"La 4f": 97, "La 5d": 1, "O 2p": 1, "P 3p": 1, "the rest": 1}, "shares_of_the_highest_filled_state_percent": {"O 2p": 97, "P 3p": 1, "the rest": 2}, "shares_of_the_lowest_empty_state_percent": {"La 4f": 98, "the rest": 2}}, "structure": {"cell": {"a": 13.205, "b": 8.855, "c": 9.172}, "sites": [["La", "4h", 0, 0.2231, 0.1893], ["P", "4e", 0.2066, 0, 0], ["P", "4f", 0.177, 0.5, 0], ["P", "4h", 0, 0.1871, 0.7516], ["P", "8i", 0.1635, 0.2645, 0.5507], ["O", "4h", 0, 0.0349, 0.6848], ["O", "4h", 0, 0.2105, 0.9108], ["O", "8i", 0.0935, 0.2861, 0.687], ["O", "8i", 0.1131, 0.2755, 0.4088], ["O", "8i", 0.1226, 0.4188, 0.1166], ["O", "8i", 0.1533, 0.0862, 0.1143], ["O", "8i", 0.2157, 0.1097, 0.5852], ["O", "8i", 0.2449, 0.3879, 0.5829]], "relaxed_in": "r²SCAN", "starting_structure": "a calculated one from the Materials Project"}, "ground_state": {"method": "r²SCAN", "program": "our DFT code", "energy_above_hull_meV_per_atom": 0, "magnetic_order": "none"}, "notes_on_the_results": {"notes": ["What a shell has below the lowest energy that is counted, as in the 2s bands of N, O and F, is left out, so its count can be short. That limit may run through a band here, so the marks and centres of P 3p may depend on it."]}, "run_times": {"this_property": ["Our DFT code, r²SCAN single point with density of states (80 atoms, 3×3×3 k-mesh, 210-point k-mesh for the density of states): 3.7 min on 16 vCPUs (AMD EPYC)."]}}